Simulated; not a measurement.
{"formula": "Pd3ScS4", "space_group": "Pm-3n", "property": "electric field gradients and quadrupole couplings", "method": {"name": "r²SCAN", "program": "dft", "known_error": "In our tests on 74 crystals, 83 quadrupole couplings of various elements lay typically 10% from the measured ones, and within 25% four times in five, though small ones can be far off."}, "notes": ["The gradients are for atoms at rest. Vzz is the tensor's principal value of largest size. A coupling is the size of eQVzz/h, for the isotope's tabulated quadrupole moment Q (Stone, IAEA, INDC(NDS)-0833, 2021)."], "structure": {"cell": {"a": 6.594}, "sites": [["Pd", "6c", 0.25, 0, 0.5], ["Sc", "2a", 0, 0, 0], ["S", "8e", 0.25, 0.25, 0.25]], "relaxed_in": "r²SCAN", "starting_structure": "a guess, made by putting other elements into another crystal's structure, and relaxing or resizing it with learned potentials"}, "values": {"sites": {"Pd": {"Vzz_1e21_V_per_m2": null}, "Sc": {"Vzz_1e21_V_per_m2": 0.0}, "S": {"Vzz_1e21_V_per_m2": -7.1, "asymmetry": 0.0, "Vzz_axis": "along ⟨111⟩", "isotope": "33S", "quadrupole_coupling_size_MHz": 11.9, "highest_NQR_line_MHz": 5.96}}}, "ground_state": {"method": "r²SCAN", "program": "dft", "energy_above_hull_meV_per_atom": 113, "magnetic_order": "none"}, "notes_on_the_results": {"notes": ["In 10²¹ V/m², Vzz comes out as +1.34 (asymmetry 0.00) at Pd. That isn't given as a value, since it's what is left of large parts that cancel, on which our codes have disagreed.", "Among the atoms of S, Vzz lies along 4 different directions.", "By Löwdin's projections, S's p orbital along the axis of Vzz holds 1.67 electrons, and the two across it 1.47 each on average. These counts move charge from anions to cations, so they compare only between sites with like neighbours, and to about 0.03 electron. In our tests an imbalance of under 0.2 electron followed the gradient poorly."]}, "run_times": {"this_property": ["r²SCAN single point with electric field gradients, 2 runs (16 atoms): 13 s (500 k-points) and 20 s (686 k-points) on 4 vCPUs (AMD EPYC).", "r²SCAN single point (16 atoms, 500 k-points): 23 s on 4 vCPUs (AMD EPYC).", "Together these used 3.7 vCPU-minutes."]}}